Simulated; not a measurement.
{"title": "A matched pair for the selective deposition of Ru: Ru(EtCp)₂, with triazole as the inhibitor, on Ru(0001) and on Si₃N₄", "precursor": "Ru(EtCp)₂ [bis(ethylcyclopentadienyl)ruthenium]", "inhibitor": "triazole [1,2,4-triazole]", "co-reactant": "H₂ [hydrogen]", "series": ["Selective deposition: Ru(EtCp)₂ [bis(ethylcyclopentadienyl)ruthenium], after each inhibitor, on two surfaces. The first is bare Ru(0001), and the second is amorphous Si₃N₄ with 4.3 NH₂ and 4.3 NH per nm²"], "method": "Plane-wave PAW DFT, on periodic slabs. Learned potentials quenched any glass and proposed the poses and paths, and r²SCAN+rVV10 refined the lowest, so it gives the structures, bond lengths and charges. The other functionals' energies are single points on those structures, with hybrids only where the slab has a gap. A lower pose or path may exist, and only a few sorts of first reaction were searched. On a layer those were up to three sorts at what is left of the surface, and one attack on the inhibitor.", "known_errors": "Such calculations failed our test of whether they predict a measured selectivity. A kinetic rule, which we fixed beforehand, turned their energies into a call of growth on one surface, on the other, or with no selectivity. It was right for 22 of 50 published cases (44%), where always saying “no selectivity” is right for 25. Of the 25 selective cases it got 6 and had 3 backwards, and it called 9 of the other 25 selective. Where all the functionals agreed it was right for 19 of 38. On 24 further cases it got 11, as does that same guess. This tests the slabs, the energies and that rule together, and says nothing of any one energy's accuracy. The simpler comparisons of rates that are given here weren't tested themselves, and neither they nor the methods' agreement should be read as a forecast of whether or where a film grows. Each surface is one small, ideal patch, which is taken to stay as it is. A rate is that of the most reactive site that was found, however scarce, so a face with few such sites can seem as reactive as one with many. Steps, grain boundaries, dirt, later reactions, the precursor's decomposition in the gas and the growth of nuclei are left out, so a ratio of first steps' rates isn't a film's selectivity. This method's transition states missed our check against measurements: r²SCAN+rVV10 put 18 of 19, mostly of small molecules on silicon and metals, lower against the gas than experiments do, and was off by 0.38 eV on average (76% of their mean size, or 3.7 decades in a rate at 250 °C), and rev-vdW-DF2 by 0.30 eV (59%). A second check judged r²SCAN+rVV10's mean errors by pass marks that we fixed beforehand. Its measurements are mostly of small molecules, and its desorptions mostly of weakly bound ones, near 200 K. The 55 free-energy barriers to desorption from metals were 22% off, mostly too high, which passes, but is no better than guessing one value for all (rev-vdW-DF2 was 30% off, mostly too low, and misses). Without Au and Ag r²SCAN+rVV10's error is 32%, which would miss. The 31 on bare oxides and graphite were 18% off, which passes (rev-vdW-DF2 was 29% off, and misses). The 20 prefactors of desorption were 1.5 decades off, mostly too high, which only just passes, but is no better than guessing one value for all. The 16 free-energy barriers to a first reaction on metals were 26% off, mostly too low, which misses (rev-vdW-DF2 was 26% off, mostly too low, and misses). The 14 free-energy barriers to a layer's decomposition on metals were 51% off, mostly too high, which misses, and is no better than guessing one value for all (rev-vdW-DF2 was 50% off, and misses). The worst was four times too high, in a perfect layer that left its fragments no free site, and 3 more layers gave no value. The 10 chances that a precursor reacts at a collision were 4.2 decades off, too high in 8, which misses, and is no better than guessing one value for all (rev-vdW-DF2 was 4.0 decades off, too high in 8, and misses). About half of those references are our estimates from the dose that saturates a face, whereas the calculation is for its best site. The 12 chances that H₂ or CH₄ reacts at a collision with a metal were 1.6 decades off, too high in 12, which passes (rev-vdW-DF2 was 1.0 decades off, too high in 10, and passes). The 43 full layers' densities were 27% off, which misses. On metals the outcome was right for 42 of 43 molecules that react on heating, and 18 of 27 that leave whole, which misses. Another 5 of its slowest cases hadn't ended. No rate was checked for a precursor of Mo, Ru or Hf, on a native oxide, or for any precursor on a layer. The Si₃N₄ slab isn't in its lowest form. The values here count from the slab as it was prepared, unless they say otherwise.", "definitions": "Energies are electronic ones, in eV, with no zero-point term. A binding energy, a top and a reaction energy count from the surface and the molecule apart, and are negative where they lie lower. A reaction's top is its highest saddle, or what stands in for one, and its products may lie higher still. Its barrier is that top above the whole molecule's bound state, as it's given. No barrier was searched between that state and the gas or a path's start, so the desorption barrier is taken as the binding's size. A reaction's values are those of the site where its path was followed, and its product may lie lower at another. A table of the fastest reaction's rates takes each method's own fastest at each temperature. But on a layer each reaction's way in from the gas was followed too, and gives the top where it's the harder step. A layer's loss counts from the intact layer, with any co-reactant apart. It's that of one of the better-held molecules, so a weaker one may go sooner, and the last ones later. A method that has no value for it is given r²SCAN+rVV10's in the fates. Those and the uptakes are a freshly dosed layer's, before any co-reactant. A star marks what is bound to the surface, and ·H a molecule or ligand that has taken up a hydrogen.", "rates": {"about": "Rates are by transition-state theory, from each named method's energies on r²SCAN+rVV10's structures, with a value for each temperature. The spread is the range of the methods' logarithms. rev-vdW-DF2 and optB88-vdW are close kin, so their agreement shows little. Gases are ideal, with their translation, rigid rotation, symmetry number and spin. Calculated vibrations are r²SCAN+rVV10's harmonic ones, of the whole molecule and of the surface's light atoms that it engages. A small imaginary one counts as real, and any under 50 cm⁻¹ is raised to that. Estimated vibrations come from a rule of ours, which turns a gas's rigid motions into soft vibrations and is fitted to calculated ones, so their prefactors are only typical ones. On 919 calculated states, most of them outside that fit, it misses the free energy's thermal part by 12% on average (about 13-fold in a rate at 280 °C), and by far more with bulky ligands, so it's shifted to match a like calculated state where there is one. For a bulky precursor that is bonded or reacting on an insulator's layer, that shift instead comes from fits of ours to how tightly its structure is held, made on about 4,000 calculated states. With each face left out in turn, they miss those states' thermal part by 5% on average (about threefold in a rate at 250 °C). They're less sure in the most crowded states, and at a top that is no saddle. On a conductor's layer the same fits are used, and are less sure, since they were made on insulators. They're corrected there by half of their mean miss on the clean face, for that precursor or else for others. Every site is taken to cover 0.2 nm², to match the calculated one, to ignore its neighbours and to trap each molecule that strikes it while it's empty. Desorption follows from that by detailed balance. “At once” marks a constant over kT/h, about 10¹³ s⁻¹, where this theory fails and no spread is given. A reaction's rate is how fast an unreacted site is converted for good, if that were its only reaction. A product can fall back until its by-product leaves, or until a further step uses it up, which is assumed to take a second. Only the time that a site spends unreacted is counted, so a rate can exceed that step's. A layer's group that leaves as a molecule counts as lost only once it's in the gas. An H atom that splits off an arriving molecule on a metal is assumed not to return. The rate includes the wait for a molecule, so it can't exceed the collisions, and methods that all reach that limit may still differ on the barrier. Tunnelling, other conformers and a weakly bound molecule's free gliding are left out, so the spread isn't the whole error. These are single steps on an ideal face, and not rates of growth.", "celsius": [150, 250, 350], "pressures_Pa": {"precursor": 10, "inhibitor": 100, "co-reactant": 100}}, "surfaces": {"Ru(0001)": {"is": "bare Ru(0001)", "work_function_eV": {"r²SCAN+rVV10": 5.15}}, "Si₃N₄": {"is": "amorphous Si₃N₄ with 4.3 NH₂ and 4.3 NH per nm²", "note": "This is one patch of 1.2 nm² of one glass, whose sites differ from each other and from other patches'. Its top has tetrahedra that share an edge, which may be unusually reactive.", "slab's_band_edges_from_the_vacuum_eV": {"r²SCAN+rVV10": {"highest_filled": -4.53, "lowest_empty": -0.76}, "HSE06-D3(BJ)": {"highest_filled": -5.15, "lowest_empty": -0.75}}}}, "precursor_on_the_clean_surfaces": {"Ru(0001)": {"cell": "1.01 nm², 64 atoms before the gas, 3×3 k-points and 510 eV", "doubts": ["Some of these results are doubtful; see the notes after them."], "whole_molecule": {"held_by": "3 bonds between its Ru and the face's Ru and 5 bonds between its C and the face's Ru", "shortest_distances_Å": {"its Ru to the face's Ru": 2.56, "its C to the face's Ru": 2.14}, "its_most_stretched_bond": "Ru–C, by 114%", "bader_charge_of_the_bound_molecule_e": -0.38, "binding_energy_eV": {"r²SCAN+rVV10": -3.15, "rev-vdW-DF2": -2.7, "optB88-vdW": -2.62, "spread": "0.53 eV (17%)"}, "vibrations": "calculated", "desorption": {"log10_prefactor_per_second_at_250_C": 18.1, "log10_rate_constant_per_second": {"r²SCAN+rVV10": [-20.3, -13.0, -8.0], "rev-vdW-DF2": [-15.0, -8.6, -4.3], "optB88-vdW": [-14.0, -7.9, -3.7], "spread": [6.3, 5.1, 4.3]}}}, "fastest_reaction_by_r²SCAN+rVV10_at_250_C": {"equation": "Ru(EtCp)₂ → C₁₄H₁₇Ru* + H*, by C–H scission", "doubts": ["Its top is the highest structure on the lowest way through all that DFT's search calculated, and may be no true saddle.", "Some of these results are doubtful; see the notes after them."], "sort": "scission of one of its C–H bonds", "lengths_at_its_top_Å": {"C–H, parting": 1.44}, "bader_charge_of_the_gas's_atoms_at_its_end_e": -0.59, "barrier_eV": {"r²SCAN+rVV10": 0.21, "rev-vdW-DF2": 0.18, "optB88-vdW": 0.22, "spread": "0.04 eV (19%)"}, "reaction_energy_eV": {"r²SCAN+rVV10": -3.94, "rev-vdW-DF2": -3.44, "optB88-vdW": -3.31, "spread": "0.63 eV (16%)"}, "vibrations": "calculated", "log10_prefactor_per_second_at_250_C": 13.0, "notes_on_the_results": {"doubts": ["An approximate top stands in for its transition state, so its rate is rough.", "On its path the molecule comes near its periodic image, so the values include that contact."]}}, "log10_rate_of_the_fastest_reaction_per_site_per_second": {"r²SCAN+rVV10": [4.2, 4.1, 4.1], "rev-vdW-DF2": [4.2, 4.1, 4.1], "optB88-vdW": [4.2, 4.1, 4.1], "spread": [0.0, 0.0, 0.0]}, "other_reactions": [{"equation": "Ru(EtCp)₂ → Ru(EtCp)* + EtCp*", "no_result": "DFT followed it, but its top, its product or its rate was unsound, so its values are left out. As calculated it wasn't clearly faster than those that are given, though it might be."}], "notes_on_the_results": {"doubts": ["The bound molecule comes within 2.3 Å of its periodic image, so its energy includes that contact.", "The bound molecule has a bond far longer than in the gas (Ru–C, by 114%), so it's only loosely called whole. Its binding, and the barriers that count from it, are those of a molecule that has already opened or partly come apart."]}}, "Si₃N₄": {"cell": "1.16 nm², 105 atoms before the gas, 1×1 k-points and 510 eV", "doubts": ["Some of these results are doubtful; see the notes after them."], "whole_molecule": {"held_by": "no bond or hydrogen bond, going by distances", "shortest_distances_Å": {"its H to the face's Si": 2.65}, "bader_charge_of_the_bound_molecule_e": -0.01, "binding_energy_eV": {"r²SCAN+rVV10": -0.91, "rev-vdW-DF2": -0.8, "optB88-vdW": -1.08, "HSE06-D3(BJ)": -1.05, "ωB97M-V": -1.04, "spread": "0.28 eV (31%)"}, "vibrations": "calculated", "desorption": {"log10_prefactor_per_second_at_250_C": 17.6, "log10_rate_constant_per_second": {"r²SCAN+rVV10": [8.0, 9.8, 11.0], "rev-vdW-DF2": [9.3, 10.9, 12.0], "optB88-vdW": [6.0, 8.2, 9.7], "HSE06-D3(BJ)": [6.3, 8.5, 9.9], "ωB97M-V": [6.5, 8.6, 10.0], "spread": [3.3, 2.7, 2.3]}}}, "fastest_reaction_by_r²SCAN+rVV10_at_250_C": {"equation": "N–H* + Ru(EtCp)₂ → N–Ru(EtCp)* + EtCpH", "doubts": ["Some of these results are doubtful; see the notes after them."], "sort": "exchange of its EtCp with the face's N–H", "lengths_at_its_top_Å": {"N–H, parting": 1.43, "H–C, forming": 1.29, "Ru–N, forming": 2.11}, "barrier_eV": {"r²SCAN+rVV10": 2.53, "rev-vdW-DF2": 2.42, "optB88-vdW": 2.37, "HSE06-D3(BJ)": 2.73, "ωB97M-V": 3.03, "spread": "0.66 eV (26%)"}, "reaction_energy_with_the_by_product_in_the_gas_eV": {"r²SCAN+rVV10": 1.74, "rev-vdW-DF2": 1.67, "optB88-vdW": 1.47, "HSE06-D3(BJ)": 1.69, "ωB97M-V": 1.82, "spread": "0.35 eV (20%)"}, "desorption_barrier_of_the_by_product_eV": {"r²SCAN+rVV10": 0.66, "rev-vdW-DF2": 0.56, "optB88-vdW": 0.74, "HSE06-D3(BJ)": 0.54, "ωB97M-V": 0.48, "spread": "0.26 eV (39%)"}, "vibrations": "calculated", "log10_prefactor_per_second_at_250_C": 12.3, "notes_on_the_results": {"doubts": ["A stretch of its way has no located saddle, and a higher one may lie there.", "A path with a saddle 0.18 eV lower was passed over, for its poorer product or its other stages."]}}, "log10_rate_of_the_fastest_reaction_per_site_per_second": {"r²SCAN+rVV10": [-20.0, -16.4, -14.0], "rev-vdW-DF2": [-20.1, -16.5, -14.1], "optB88-vdW": [-16.2, -13.4, -11.4], "HSE06-D3(BJ)": [-20.8, -17.1, -14.5], "ωB97M-V": [-24.4, -20.1, -17.0], "spread": [8.2, 6.7, 5.6]}, "notes_on_the_results": {"doubts": ["The bound molecule comes within 2.7 Å of its periodic image, so its energy includes that contact."]}}}, "inhibitor_on_the_clean_surfaces": {"Ru(0001)": {"cell": "1.01 nm², 64 atoms before the gas, 3×3 k-points and 510 eV", "whole_molecule": {"held_by": "3 bonds between its N and the face's Ru and 2 bonds between its C and the face's Ru", "shortest_distances_Å": {"its N to the face's Ru": 2.12, "its C to the face's Ru": 2.28}, "its_most_stretched_bond": "N–N, by 8%", "bader_charge_of_the_bound_molecule_e": -0.53, "binding_energy_eV": {"r²SCAN+rVV10": -1.63, "rev-vdW-DF2": -1.29, "optB88-vdW": -1.17, "spread": "0.46 eV (28%)"}, "vibrations": "calculated", "desorption": {"log10_prefactor_per_second_at_250_C": 18.2, "log10_rate_constant_per_second": {"r²SCAN+rVV10": [-0.9, 2.8, 5.2], "rev-vdW-DF2": [3.0, 6.0, 7.9], "optB88-vdW": [4.6, 7.2, 8.9], "spread": [5.5, 4.4, 3.7]}}}, "fastest_reaction_by_r²SCAN+rVV10_at_250_C": {"equation": "triazole → C₂H₂N₃* + H*, by C–H scission", "doubts": ["Some of these results are doubtful; see the notes after them."], "sort": "scission of one of its C–H bonds", "lengths_at_its_top_Å": {"C–H, parting": 1.13}, "bader_charge_of_the_gas's_atoms_at_its_end_e": -0.71, "barrier_eV": {"r²SCAN+rVV10": 0.38, "rev-vdW-DF2": 0.25, "optB88-vdW": 0.15, "spread": "0.23 eV (61%)"}, "vibrations": "calculated", "log10_prefactor_per_second_at_250_C": 13.7, "notes_on_the_results": {"doubts": ["Its reaction energy is that of a lower form of the product, to which no way was calculated."]}}, "log10_rate_of_the_fastest_reaction_per_site_per_second": {"r²SCAN+rVV10": [5.5, 5.4, 5.4], "rev-vdW-DF2": [5.5, 5.4, 5.4], "optB88-vdW": [5.5, 5.4, 5.4], "spread": [0.0, 0.0, 0.0]}, "other_reactions": [{"equation": "triazole → C₂H₃N₃*, with its ring open", "doubts": ["Some of these results are doubtful; see the notes after them."], "notes_on_the_results": {"doubts": ["Its reaction energy is that of a lower form of the product, to which no way was calculated."]}}, {"equation": "triazole → C₂H₂N₃* + H*, by N–H scission"}]}, "Si₃N₄": {"cell": "1.16 nm², 105 atoms before the gas, 1×1 k-points and 510 eV", "whole_molecule": {"held_by": "1 hydrogen bond between its H and the face's N and 2 hydrogen bonds between its N and the face's H", "shortest_distances_Å": {"its H to the face's N": 1.88, "its N to the face's H": 2.15}, "its_most_stretched_bond": "N–H, by 3%", "bader_charge_of_the_bound_molecule_e": -0.04, "binding_energy_eV": {"r²SCAN+rVV10": -1.09, "rev-vdW-DF2": -1.03, "optB88-vdW": -1.14, "HSE06-D3(BJ)": -1.12, "ωB97M-V": -1.11, "spread": "0.11 eV (10%)"}, "vibrations": "calculated", "desorption": {"log10_prefactor_per_second_at_250_C": 17.2, "log10_rate_constant_per_second": {"r²SCAN+rVV10": [5.4, 7.7, 9.2], "rev-vdW-DF2": [6.2, 8.3, 9.7], "optB88-vdW": [4.8, 7.2, 8.8], "HSE06-D3(BJ)": [5.0, 7.3, 8.9], "ωB97M-V": [5.1, 7.5, 9.0], "spread": [1.4, 1.1, 0.9]}}}, "fastest_reaction_by_r²SCAN+rVV10_at_250_C": {"equation": "NH₂* + triazole → C₂H₂N₃* + NH₃", "doubts": ["Some of these results are doubtful; see the notes after them."], "sort": "condensation of its N–H with the face's N–H group", "lengths_at_its_top_Å": {"N–H, parting": 2.97, "H–N, forming": 1.01, "Si–N, forming": 1.86}, "barrier_eV": {"r²SCAN+rVV10": 1.41, "rev-vdW-DF2": 1.33, "optB88-vdW": 1.35, "HSE06-D3(BJ)": 1.44, "ωB97M-V": 1.42, "spread": "0.11 eV (8%)"}, "desorption_barrier_of_the_by_product_eV": {"r²SCAN+rVV10": 0.46, "rev-vdW-DF2": 0.43, "optB88-vdW": 0.48, "HSE06-D3(BJ)": 0.46, "ωB97M-V": 0.48, "spread": "0.05 eV (11%)"}, "vibrations": "calculated", "log10_prefactor_per_second_at_250_C": 12.4, "notes_on_the_results": {"doubts": ["Another proposed path, which might be lower, came to nothing in DFT."]}}, "log10_rate_of_the_fastest_reaction_per_site_per_second": {"r²SCAN+rVV10": [-2.3, -3.6, -2.9], "rev-vdW-DF2": [-3.3, -3.3, -2.7], "optB88-vdW": [-2.2, -2.4, -2.0], "HSE06-D3(BJ)": [-2.9, -3.5, -2.9], "ωB97M-V": [-2.4, -3.4, -2.8], "spread": [1.1, 1.2, 0.9]}, "other_reactions": [{"equation": "triazole → C₂H₂N₃* + H*, by N–H scission, opening one of the face's Si–N bonds", "doubts": ["Some of these results are doubtful; see the notes after them."], "notes_on_the_results": {"doubts": ["At 250 °C its product mostly falls back.", "Its top has no imaginary vibration among the atoms that were moved, so it's very flat, or needs more of the face to move.", "A path with a saddle 0.12 eV lower was passed over, for its poorer product or its other stages."]}}]}}, "inhibitor_layers": {"Ru(0001)": {"form": "a layer of C₂H₃N₃ from triazole, held by N–Ru and C–Ru bonds (triazole → C₂H₃N₃*)", "molecules_in_the_cell": 6, "molecules_per_nm2": 3.8, "height_Å": 3.8, "bonds_to_the_face": {"N–Ru": {"for_each_molecule": 3.7, "mean_Å": 2.1}, "C–Ru": {"for_each_molecule": 0.2, "mean_Å": 2.34}}, "share_of_the_face_hidden_from_above": 0.89, "widest_opening_from_above_Å": 1.8, "widest_opening_with_one_missing_Å": 3.7, "energy_of_adding_the_first_eV": {"r²SCAN+rVV10": -3.58, "rev-vdW-DF2": -3.25, "optB88-vdW": -3.21, "spread": "0.37 eV (10%)"}}, "Si₃N₄": {"form": "a layer of C₂H₂N₃ from triazole, held by N–Si bonds, in place of some of the face's NH₂ (triazole + NH₂* → C₂H₂N₃* + NH₃)", "molecules_in_the_cell": 4, "molecules_per_nm2": 3.4, "height_Å": 2.7, "bonds_to_the_face": {"N–Si": {"for_each_molecule": 1.0, "mean_Å": 1.78}}, "hydrogen_bonds": {"the face's N–H to its N": {"for_each_molecule": 1.2, "mean_Å": 2.07}}, "share_of_the_face_hidden_from_above": 0.63, "widest_opening_from_above_Å": 3.5, "widest_opening_with_one_missing_Å": 4.9, "face's_protons_left_in_the_cell": {"N–H": 7}, "energy_of_adding_the_first_eV": {"r²SCAN+rVV10": -0.5, "rev-vdW-DF2": -0.5, "optB88-vdW": -0.57, "HSE06-D3(BJ)": -0.56, "ωB97M-V": -0.54, "spread": "0.07 eV (14%)"}, "loss_by_heat": {"equation": "C₂H₂N₃* + H* → triazole", "doubts": ["Some of these results are doubtful; see the notes after them."], "top_eV": {"r²SCAN+rVV10": 1.73, "rev-vdW-DF2": 1.68, "optB88-vdW": 1.72, "HSE06-D3(BJ)": 1.77, "ωB97M-V": 1.8, "spread": "0.12 eV (7%)"}, "note": "In r²SCAN+rVV10 its top is crossed far faster than this, and the rate is set by the escape of what leaves.", "reaction_energy_with_the_by_product_adsorbed_eV": {"r²SCAN+rVV10": 1.72, "rev-vdW-DF2": 1.67, "optB88-vdW": 1.7, "HSE06-D3(BJ)": 1.74, "ωB97M-V": 1.73, "spread": "0.07 eV (4%)"}, "reaction_energy_with_the_by_product_in_the_gas_eV": {"r²SCAN+rVV10": 3.76, "rev-vdW-DF2": 3.52, "optB88-vdW": 3.67, "HSE06-D3(BJ)": 3.88, "ωB97M-V": 3.84, "spread": "0.36 eV (10%)"}, "vibrations": "calculated", "log10_rate_per_molecule_per_second": {"r²SCAN+rVV10": [-26.1, -17.7, -12.0], "rev-vdW-DF2": [-23.2, -15.4, -10.1], "optB88-vdW": [-24.9, -16.8, -11.3], "HSE06-D3(BJ)": [-27.4, -18.8, -13.0], "ωB97M-V": [-27.0, -18.4, -12.7], "spread": [4.2, 3.4, 2.9]}, "notes_on_the_results": {"doubts": ["A stretch of its way has no located saddle, and a higher one may lie there.", "The layer is crowded, in that its weakest molecule gains 0.5 eV less than a lone one in r²SCAN+rVV10. Any one molecule's loss can relieve that, so a fast loss may only thin the layer."]}}, "loss_by_H₂": {"equation": "C₂H₂N₃* + H₂ → triazole + H*", "doubts": ["Some of these results are doubtful; see the notes after them."], "top_eV": {"r²SCAN+rVV10": 3.04, "rev-vdW-DF2": 2.78, "optB88-vdW": 2.8, "HSE06-D3(BJ)": 3.08, "ωB97M-V": 3.21, "spread": "0.43 eV (14%)"}, "reaction_energy_with_the_by_product_in_the_gas_eV": {"r²SCAN+rVV10": 0.89, "rev-vdW-DF2": 0.81, "optB88-vdW": 0.95, "HSE06-D3(BJ)": 0.88, "ωB97M-V": 0.93, "spread": "0.14 eV (16%)"}, "vibrations": "calculated", "log10_rate_per_molecule_per_second": {"r²SCAN+rVV10": [-30.3, -23.5, -18.8], "rev-vdW-DF2": [-27.2, -21.0, -16.7], "optB88-vdW": [-27.5, -21.2, -16.9], "HSE06-D3(BJ)": [-30.8, -23.9, -19.2], "ωB97M-V": [-32.4, -25.1, -20.2], "spread": [5.2, 4.1, 3.5]}, "notes_on_the_results": {"doubts": ["The layer is crowded, in that its weakest molecule gains 0.5 eV less than a lone one in r²SCAN+rVV10. Any one molecule's loss can relieve that, so a fast loss may only thin the layer."]}}, "notes_on_the_results": {"doubts": ["By r²SCAN+rVV10 this form wouldn't be taken up in 100 s at 100 Pa and then stay for a second, between 100 and 300 °C, so the layer may not form."]}}}, "precursor_on_a_full_layer": {"Ru(0001)": {"cell": "1.57 nm², with 148 atoms in the slab and its layer, 2×2 k-points and a cutoff of 510 eV", "not_searched": ["The clean face's reaction Ru(EtCp)₂ → Ru(EtCp)* + EtCp* wasn't searched here."], "whole_molecule": {"held_by": "no bond or hydrogen bond, going by distances", "shortest_distances_Å": {"its C to an inhibitor's H": 2.32}, "height_of_its_Ru_above_the_undisturbed_layer's_highest_heavy_atom_Å": 3.4, "bader_charge_of_the_bound_molecule_e": -0.01, "binding_energy_eV": {"r²SCAN+rVV10": -0.89, "rev-vdW-DF2": -0.71, "optB88-vdW": -0.96, "spread": "0.25 eV (28%)"}, "vibrations": "estimated", "desorption": {"log10_prefactor_per_second_at_250_C": 18.2, "log10_rate_constant_per_second": {"r²SCAN+rVV10": [9.0, 10.8, 12.0], "rev-vdW-DF2": [11.2, 12.5, "at once"], "optB88-vdW": [8.1, 10.1, 11.4], "spread": [3.1, 2.4, null]}}}, "fastest_reaction_by_r²SCAN+rVV10_at_250_C": {"equation": "Ru(EtCp)₂ → C₁₄H₁₇Ru* + H*, by C–H scission", "doubts": ["Some of these results are doubtful; see the notes after them."], "sort": "scission of one of its C–H bonds", "lengths_at_its_top_Å": {"C–H, parting": 1.59}, "barrier_eV": {"r²SCAN+rVV10": 1.05, "rev-vdW-DF2": 1.13, "optB88-vdW": 1.22, "spread": "0.17 eV (16%)"}, "reaction_energy_eV": {"r²SCAN+rVV10": -0.38, "rev-vdW-DF2": -0.05, "optB88-vdW": -0.13, "spread": "0.33 eV (87%)"}, "vibrations": "estimated", "log10_prefactor_per_second_at_250_C": 12.5, "notes_on_the_results": {"doubts": ["By r²SCAN+rVV10 at 250 °C its H could return within a second, so its rate holds only if that H is carried off.", "Its saddle wasn't followed down to the reactants and the products.", "The search moved inhibitors by up to 1.8 Å across the face, and the energies include that. No barrier to those moves was calculated, so the layer may block more than this shows."]}}, "log10_rate_of_the_fastest_reaction_per_site_per_second": {"r²SCAN+rVV10": [-2.4, -2.3, -2.2], "rev-vdW-DF2": [-5.5, -4.8, -4.3], "optB88-vdW": [-3.5, -3.2, -3.0], "spread": [3.1, 2.5, 2.1]}, "other_reactions": [{"equation": "[C₂H₂N₃]H* + Ru(EtCp)₂ → [C₂H₂N₃]Ru(EtCp)* + EtCpH, where the inhibitor's group is in square brackets", "r²SCAN+rVV10": {"reaction_energy_with_the_by_product_in_the_gas_eV": 3.1}}]}, "Si₃N₄": {"note": "These take the layer as given, though r²SCAN+rVV10 doesn't show it to stay at 150 or 250 or 350 °C.", "cell": "1.16 nm², with 121 atoms in the slab and its layer, 1×1 k-points and a cutoff of 510 eV", "whole_molecule": {"held_by": "no bond or hydrogen bond, going by distances", "shortest_distances_Å": {"its H to an inhibitor's N": 2.34}, "height_of_its_Ru_above_the_undisturbed_layer's_highest_heavy_atom_Å": 2.1, "bader_charge_of_the_bound_molecule_e": 0.0, "binding_energy_eV": {"r²SCAN+rVV10": -0.89, "rev-vdW-DF2": -0.8, "optB88-vdW": -1.09, "HSE06-D3(BJ)": -0.95, "ωB97M-V": -1.01, "spread": "0.29 eV (33%)"}, "vibrations": "estimated", "desorption": {"log10_prefactor_per_second_at_250_C": 18.2, "log10_rate_constant_per_second": {"r²SCAN+rVV10": [9.0, 10.8, 12.0], "rev-vdW-DF2": [10.0, 11.6, 12.7], "optB88-vdW": [6.6, 8.8, 10.3], "HSE06-D3(BJ)": [8.3, 10.2, 11.5], "ωB97M-V": [7.5, 9.6, 11.0], "spread": [3.4, 2.8, 2.4]}}}, "fastest_reaction_by_r²SCAN+rVV10_at_250_C": {"equation": "N–H* + Ru(EtCp)₂ → N–Ru(EtCp)* + EtCpH", "sort": "exchange of its EtCp with the face's N–H", "lengths_at_its_top_Å": {"N–H, parting": 1.34, "H–C, forming": 1.44, "Ru–N, forming": 2.43}, "barrier_eV": {"r²SCAN+rVV10": 3.24, "rev-vdW-DF2": 3.22, "optB88-vdW": 3.16, "HSE06-D3(BJ)": 3.48, "ωB97M-V": 3.54, "spread": "0.38 eV (12%)"}, "reaction_energy_with_the_by_product_in_the_gas_eV": {"r²SCAN+rVV10": 2.08, "rev-vdW-DF2": 2.04, "optB88-vdW": 1.81, "HSE06-D3(BJ)": 2.09, "ωB97M-V": 2.07, "spread": "0.28 eV (13%)"}, "desorption_barrier_of_the_by_product_eV": {"r²SCAN+rVV10": 0.94, "rev-vdW-DF2": 0.82, "optB88-vdW": 0.98, "HSE06-D3(BJ)": 0.79, "ωB97M-V": 0.91, "spread": "0.19 eV (20%)"}, "vibrations": "estimated", "log10_prefactor_per_second_at_250_C": 12.7}, "log10_rate_of_the_fastest_reaction_per_site_per_second": {"r²SCAN+rVV10": [-29.1, -23.9, -20.3], "rev-vdW-DF2": [-29.8, -24.4, -20.8], "optB88-vdW": [-25.6, -21.1, -18.0], "HSE06-D3(BJ)": [-31.2, -25.6, -21.7], "ωB97M-V": [-31.1, -25.5, -21.7], "spread": [5.6, 4.5, 3.7]}}}, "precursor_on_a_layer_with_one_molecule_missing": {"Ru(0001)": {"cell": "1.57 nm², with 140 atoms in the slab and its layer, 2×2 k-points and a cutoff of 510 eV", "not_searched": ["The clean face's reaction Ru(EtCp)₂ → Ru(EtCp)* + EtCp* wasn't searched here."], "whole_molecule": {"held_by": "no bond or hydrogen bond, going by distances", "shortest_distances_Å": {"its H to the face's Ru": 2.62}, "height_of_its_Ru_above_the_undisturbed_layer's_highest_heavy_atom_Å": 3.3, "bader_charge_of_the_bound_molecule_e": -0.03, "binding_energy_eV": {"r²SCAN+rVV10": -1.07, "rev-vdW-DF2": -0.88, "optB88-vdW": -1.21, "spread": "0.33 eV (31%)"}, "vibrations": "estimated", "desorption": {"log10_prefactor_per_second_at_250_C": 18.2, "log10_rate_constant_per_second": {"r²SCAN+rVV10": [6.8, 9.0, 10.5], "rev-vdW-DF2": [9.1, 10.8, 12.0], "optB88-vdW": [5.2, 7.7, 9.4], "spread": [3.9, 3.1, 2.6]}}}, "fastest_reaction_by_r²SCAN+rVV10_at_250_C": {"equation": "Ru(EtCp)₂ → C₁₄H₁₇Ru* + H*, by C–H scission", "doubts": ["Some of these results are doubtful; see the notes after them."], "sort": "scission of one of its C–H bonds", "lengths_at_its_top_Å": {"C–H, parting": 1.49}, "barrier_eV": {"r²SCAN+rVV10": 0.46, "rev-vdW-DF2": 0.65, "optB88-vdW": 0.91, "spread": "0.45 eV (98%)"}, "reaction_energy_eV": {"r²SCAN+rVV10": -1.42, "rev-vdW-DF2": -0.96, "optB88-vdW": -1.02, "spread": "0.46 eV (32%)"}, "vibrations": "estimated", "log10_prefactor_per_second_at_250_C": 13.0, "notes_on_the_results": {"doubts": ["By r²SCAN+rVV10 at 250 °C its H could return within a second, so its rate holds only if that H is carried off."]}}, "log10_rate_of_the_fastest_reaction_per_site_per_second": {"r²SCAN+rVV10": [4.2, 4.1, 4.0], "rev-vdW-DF2": [2.8, 2.0, 1.5], "optB88-vdW": [3.5, 2.6, 2.0], "spread": [1.4, 2.1, 2.5]}, "other_reactions": [{"equation": "[C₂H₂N₃]H* + Ru(EtCp)₂ → [C₂H₂N₃]Ru(EtCp)* + EtCpH, where the inhibitor's group is in square brackets", "doubts": ["Some of these results are doubtful; see the notes after them."], "r²SCAN+rVV10": {"reaction_energy_with_the_by_product_in_the_gas_eV": 0.38}, "notes_on_the_results": {"doubts": ["Its saddle wasn't followed down to the reactants and the products."]}}]}, "Si₃N₄": {"note": "These take the layer as given, though r²SCAN+rVV10 doesn't show it to stay at 150 or 250 or 350 °C.", "cell": "1.16 nm², with 117 atoms in the slab and its layer, 1×1 k-points and a cutoff of 510 eV", "whole_molecule": {"held_by": "no bond or hydrogen bond, going by distances", "shortest_distances_Å": {"its C to an inhibitor's H": 2.46}, "height_of_its_Ru_above_the_undisturbed_layer's_highest_heavy_atom_Å": 0.8, "bader_charge_of_the_bound_molecule_e": 0.01, "binding_energy_eV": {"r²SCAN+rVV10": -1.12, "rev-vdW-DF2": -0.96, "optB88-vdW": -1.36, "HSE06-D3(BJ)": -1.13, "ωB97M-V": -1.32, "spread": "0.40 eV (36%)"}, "vibrations": "estimated", "desorption": {"log10_prefactor_per_second_at_250_C": 18.2, "log10_rate_constant_per_second": {"r²SCAN+rVV10": [6.2, 8.5, 10.0], "rev-vdW-DF2": [8.1, 10.1, 11.4], "optB88-vdW": [3.4, 6.2, 8.1], "HSE06-D3(BJ)": [6.1, 8.5, 10.0], "ωB97M-V": [3.8, 6.6, 8.5], "spread": [4.7, 3.9, 3.3]}}}, "fastest_reaction_by_r²SCAN+rVV10_at_250_C": {"equation": "N–H* + Ru(EtCp)₂ → N–Ru(EtCp)* + EtCpH", "sort": "exchange of its EtCp with the face's N–H", "lengths_at_its_top_Å": {"N–H, parting": 1.37, "H–C, forming": 1.31, "Ru–N, forming": 2.25}, "barrier_eV": {"r²SCAN+rVV10": 3.19, "rev-vdW-DF2": 3.09, "optB88-vdW": 3.1, "HSE06-D3(BJ)": 3.36, "ωB97M-V": 3.59, "spread": "0.50 eV (16%)"}, "reaction_energy_with_the_by_product_in_the_gas_eV": {"r²SCAN+rVV10": 2.02, "rev-vdW-DF2": 1.96, "optB88-vdW": 1.67, "HSE06-D3(BJ)": 1.93, "ωB97M-V": 1.96, "spread": "0.35 eV (17%)"}, "desorption_barrier_of_the_by_product_eV": {"r²SCAN+rVV10": 0.9, "rev-vdW-DF2": 0.79, "optB88-vdW": 0.87, "HSE06-D3(BJ)": 0.66, "ωB97M-V": 0.75, "spread": "0.24 eV (27%)"}, "vibrations": "estimated", "log10_prefactor_per_second_at_250_C": 12.6}, "log10_rate_of_the_fastest_reaction_per_site_per_second": {"r²SCAN+rVV10": [-25.8, -21.2, -18.1], "rev-vdW-DF2": [-26.5, -21.8, -18.5], "optB88-vdW": [-22.8, -18.0, -15.4], "HSE06-D3(BJ)": [-27.7, -22.8, -19.4], "ωB97M-V": [-28.7, -23.2, -19.7], "spread": [5.9, 5.2, 4.3]}}}, "comparison": {"about": "These are calculated steps on ideal slabs, and no forecast of whether or where a film grows, even where the methods agree. A rule that we built on such steps called 22 of 50 published cases of selective deposition rightly (44%), where always saying “no selectivity” gets 25. What follows comes from the same states as the rates above. The precursor's uptake is how often an empty site gains it for at least a second. Where the bound molecule stays that long, every collision is assumed to count, less any that a calculated saddle before that state turns back. Otherwise it's the collisions times the chance of its likeliest reaction that leaves its central atom there. It has a range where a product can fall back or carry that atom off, or where the whole molecule, if it ignored its neighbours, would fill most sites but leaves within a second, as the further step that uses that state up takes a second or no time. Where r²SCAN+rVV10 has a by-product leave within that second, its calculated exit is the further step, and gives no range. By our own criterion the inhibitor stays where a lone molecule takes the layer's form within 100 s at 100 Pa, and then can't return to the gas within a second. A form that loses an H to a metal, or an acidic one to a bare metallic nitride's N or a metal's adsorbed O (whose hop to the metal is assumed), stays instead unless it's over 0.2 eV uphill in free energy, with that H adsorbed or gone as H₂ at 0.1 Pa, and always where we lack the H's energy. The layer is then taken to be complete, unless heat removes one of its molecules, or takes one over the top of a scission on a metal (other than a β hydrogen's), within a second, which may only thin it, and the precursor then has no rate. Nor has it where a form that wouldn't last crosses such a top, or loses one of two fragments other than H, sooner than it returns to the gas. Otherwise, where no form stays the surface is taken to be clean, though a few molecules may still break there, and where only another form does, whose layer wasn't calculated, the precursor has no rate. A layer is full by our own cut-off on what a further molecule gains, and a missing molecule's site is as it was before the inhibitor came. Further bonds, cross-links and reactions of a molecule's leftover ligands are left out, and only a few sorts of loss were searched. A form that has given off a by-product is assumed not to return, though on a hydroxylated oxide it might, by taking a neighbouring OH's proton.", "the_inhibitor's_fate": {"Ru(0001)": {"note": "These leave out its decomposition, which has no calculated rate.", "r²SCAN+rVV10": ["stays unless it decomposes", "stays unless it decomposes", "stays unless it decomposes"], "rev-vdW-DF2": ["stays unless it decomposes", "stays unless it decomposes", "stays unless it decomposes"], "optB88-vdW": ["stays unless it decomposes", "stays unless it decomposes", "stays unless it decomposes"]}, "Si₃N₄": {"r²SCAN+rVV10": ["reacts too slowly to stay", "reacts too slowly to stay", "reacts too slowly to stay"], "rev-vdW-DF2": ["reacts too slowly to stay", "reacts too slowly to stay", "reacts too slowly to stay"], "optB88-vdW": ["reacts too slowly to stay", "reacts too slowly to stay", "stays"], "HSE06-D3(BJ)": ["reacts too slowly to stay", "reacts too slowly to stay", "reacts too slowly to stay"], "ωB97M-V": ["reacts too slowly to stay", "reacts too slowly to stay", "reacts too slowly to stay"]}}, "log10_of_the_precursor's_uptake_on_Ru(0001)_over_that_on_Si₃N₄": {"without the inhibitor": {"r²SCAN+rVV10": [24.2, 20.6, 18.1], "rev-vdW-DF2": [24.3, 20.7, 18.2], "optB88-vdW": [20.4, 17.5, 15.5], "spread": [3.9, 3.2, 2.7]}}, "at_250_C": {"the inhibitor": "By r²SCAN+rVV10, on Ru(0001) the inhibitor stays unless it decomposes, and on Si₃N₄ it reacts too slowly to stay. On Ru(0001) one more molecule would still lower the free energy, by about 0.5 eV, so a real layer may be denser, and may block better. On Ru(0001) no rate is given for the layer's loss by heat or H₂. On Si₃N₄ the inhibitor would react in about 10^3.6 s, so a longer dose or a slightly lower barrier would leave some of it. The film's own surface is like Ru(0001), so in this model further doses of the inhibitor would fare on the film as they do there.", "without the inhibitor": "By r²SCAN+rVV10, on Ru(0001) the precursor binds by 3.2 eV and stays, and is assumed to be taken up at every collision, which is an upper limit, as any barrier on its way in is left out. On Ru(0001) its bound state already has a bond far longer than in the gas, and so is partly reacted. On Si₃N₄ the precursor is taken up by reacting (N–H* + Ru(EtCp)₂ → N–Ru(EtCp)* + EtCpH), at under 10^-10 s⁻¹. On Si₃N₄ part of that reaction's way has no calculated top, so the rate may be too high. On Si₃N₄ that reaction may have an easier way than the one that is given, so the rate may be too low. Its calculated uptake is at least tenfold faster on Ru(0001) by all 3 methods."}}, "run_times": {"about": "Measured hours of all the calculations that this pair draws on, most of which other records share. A card is a GPU.", "programs": ["dft", "dft", "PET-MAD-S 1.6.0", "simple-dftd3 1.7"], "r²SCAN+rVV10": {"core_hours": 1623.24, "card_hours": 0.31}, "rev-vdW-DF2": {"core_hours": 199.59}, "optB88-vdW": {"core_hours": 188.37}, "HSE06-D3(BJ)": {"core_hours": 31.01, "card_hours": 0.04}, "ωB97M-V": {"core_hours": 113.97, "card_hours": 0.07}, "searches, and other runs": {"core_hours": 565.75, "card_hours": 0.32}}}